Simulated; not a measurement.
{"formula": "Ti2FeIr2AgAl2", "space_group": "P-4m2", "property": "plasma frequency and Fermi velocity", "method": {"name": "r²SCAN", "program": "The DFT code and BoltzTraP2 26.3.1", "known_error": "In our tests on 28 metals, its plasma frequencies missed the measured ones by 13% in the median and were mostly too high, most of all in the magnets Fe and FeSn, at 1.7 and 2.6 times the measured."}, "notes": ["BoltzTraP2 interpolated the bands from 100 irreducible k-points. The sums over the Fermi surface are at 300 K, without spin–orbit coupling. The plasma frequency is Drude's, unscreened. All electrons are taken to have one mean free path λ, which isn't calculated. Correlations that make electrons heavier are left out.", "These are the figures of the magnetic order that is given, and can change much with that order.", "The remaining notes are on the crystal's structure and ground state.", "r²SCAN puts the magnetic metals Cr, Fe and Co too low in energy beside many of their compounds, so one that has been made can seem unstable, most of all where that element is among its competing phases.", "r²SCAN can give a metal moments that are too large, or that the real one lacks, and can choose the wrong order."], "values": {"plasma_frequency_eV": 3.46, "rms_fermi_velocity_1e5_m_per_s": 3.91, "resistivity_times_mean_free_path_1e-16_ohm_m2": 16.8, "lowest_plasma_frequency_eV": 3.41, "highest_plasma_frequency_eV": 3.57, "resistivity_times_mean_free_path_along_best_axis_1e-16_ohm_m2": 15.8, "resistivity_times_mean_free_path_along_worst_axis_1e-16_ohm_m2": 17.3}, "structure": {"cell": {"a": 4.297, "c": 6.218}, "sites": [["Ti", "2g", 0, 0.5, 0.2344], ["Fe", "1a", 0, 0, 0], ["Ir", "1b", 0.5, 0.5, 0], ["Ir", "1d", 0, 0, 0.5], ["Ag", "1c", 0.5, 0.5, 0.5], ["Al", "2g", 0, 0.5, 0.7588]], "relaxed_in": "r²SCAN", "starting_structure": "a calculated one from the Open Quantum Materials Database"}, "ground_state": {"method": "r²SCAN", "program": "dft", "energy_above_hull_meV_per_atom": 90, "magnetic_order": "antiferromagnetic"}, "notes_on_the_results": {"notes": ["The plasma frequency is 3.41 eV in the ab plane and 3.57 along c, with a root mean square of 3.46. On their own k-mesh, these sums have 0.43 states per eV and atom at the Fermi level.", "The resistivity times λ is 17.3 × 10⁻¹⁶ Ω m² in the ab plane and 15.8 along c, with a harmonic mean of 16.8."]}, "run_times": {"this_property": ["r²SCAN single point with band energies, 3 runs (16 atoms, 392 k-points, spin-polarised): from 62 s (bands at 45 k-points) to 1.9 min (bands at 320 k-points) on 16 vCPUs (Intel Xeon), summing to 4.2 min.", "BoltzTraP2, band interpolation and Boltzmann transport, 2 runs (16 atoms, 12 bands): 7 s (45 irreducible k-points) and 7 s (100 irreducible k-points) on 4 vCPUs (Intel Xeon).", "Together these used 68 vCPU-minutes."]}}